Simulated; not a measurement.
{"formula": "Zn2Si2SbAs3", "space_group": "C2", "property": "point defect", "of": {"defect": "interstitial H"}, "method": {"name": "r²SCAN supercell at one k-point, searched from several starting structures in PBEsol, corrected for its size, and set against HSE06's band edges", "program": "VASP 6.6.1, with our DFT code for the band edges and the permittivity, and pydefect 0.10.1 for the correction", "known_error": "Hydrogen's levels were 0.07 eV from measured ones on average in eight semiconductors; formation energies were 0.5 eV off for Schottky and Frenkel pairs, nearly all in halides, and a like calculation of neutral oxygen vacancies was 0.8 eV off."}, "notes": ["Charges from +1 to −1 were calculated, in a supercell of 48 atoms whose images lie 10.6 Å apart. There, at one mean-value k-point, away from Γ, VASP relaxed twelve defect structures with PBEsol, and then, with r²SCAN, the best at each charge that the defect held. A relaxation stops, often at its first step in the second functional, once it is predicted to gain under 4 meV more in the first or 8 meV in the second, and that gain is counted. One that runs out of steps may have up to 50 meV left. The size correction (after Kumagai and Oba) uses a static permittivity of 13.1 to 13.9 by axis.", "H₂ is taken as no richer than at 1000 K and 1 bar, and all else is at 0 K.", "Only its likeliest places were calculated, so a lower one may have been missed. Only the nearest neighbours are listed, so longer bonds may be left out."], "caution": "The crystal's structure or ground state is in some doubt; see the notes after the results.", "structure": {"cell": {"a": 12.498, "b": 5.71, "c": 5.738, "beta": 116.67}, "sites": [["Zn", "4c", 0.1306, 0, 0.8673], ["Si", "4c", 0.1291, 0.5255, 0.3906], ["Sb", "2a", 0, 0.2702, 0], ["As", "2b", 0, 0.755, 0.5], ["As", "4c", 0.2499, 0.2658, 0.7359]], "relaxed_in": "r²SCAN", "starting_structure": "a calculated one, made by putting other elements into a structure from the Materials Project or the Crystallography Open Database and relaxing it with the learned potential PET-OMat"}, "values": {"host_band_gap_eV": 1.38, "stable_charges": [1, -1], "transition_levels": [{"charges": "+1/-1", "above_valence_band_eV": 0.59, "below_conduction_band_eV": 0.8}], "formation_energy_with_fermi_level_at_valence_band_top_eV": {"+1": 1.17, "-1": 2.34}, "formation_energy_with_fermi_level_in_mid_gap_eV": 1.65, "growth_for_these_energies": {"favours_the_defect": "most", "chemical_potentials_from_elements_at_0_K_eV": {"H": -0.71}, "in_equilibrium_with": ["H₂ gas at 1000 K and 1 bar"]}}, "ground_state": {"method": "r²SCAN", "program": "our DFT code", "energy_above_hull_meV_per_atom": 32, "magnetic_order": "none"}, "notes_on_the_results": {"notes": ["Aligned by the mean electrostatic potential, HSE06's valence-band top lies 0.21 eV below r²SCAN's, and its conduction-band bottom 0.15 eV above r²SCAN's, whose gap is 1.02 eV with the supercell's settings. These values leave out spin–orbit coupling, which narrows the ground state's gap by 0.09 eV. Unless it is said below, a deep level stays put while those edges move, so its depth changes by that edge's shift.", "The level (+1/−1) takes more than one electron at once (negative U), and there the charge 0 lies 0.56 eV higher by a hydrogen-like estimate.", "At a charge of +1, it has 1 As at 1.54 Å. At a charge of −1, it has 1 Si at 1.51 Å.", "The remaining notes are on the crystal's structure and ground state.", "Without spin–orbit coupling, a narrow gap in r²SCAN of a compound of Sb, Te, Hg or Tl can be too wide as well as too narrow."]}, "run_times": {"this_property": ["Our DFT code, r²SCAN single point (8 atoms, 48 k-points): 6 s on 4 vCPUs (AMD EPYC 9R45).", "Our DFT code, HSE06 single point with band energies (8 atoms, 75 k-points, bands at 2 k-points): 1.7 min on 16 vCPUs (AMD EPYC).", "Our DFT code, r²SCAN single point with band energies (8 atoms, 5×5×5 k-mesh, bands at 4 k-points): 13 s on 4 vCPUs (Intel Xeon 6975P-C).", "Our DFT code, r²SCAN DFPT Γ-point phonons, permittivity and Born charges with their ground state (8 atoms, 128 k-points, 432-point k-mesh for the density and further k-points of its own for the field's response): 4.8 min on 16 vCPUs (AMD EPYC).", "pydefect, finite-size charge corrections, 12 runs: 2 to 3 s each on 4 vCPUs (AMD EPYC), summing to 27 s.", "Its runs, timed or not, include those on the perfect crystal, and any on an element, but not those behind its hull of competing phases."]}}